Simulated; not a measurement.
{"formula": "Ba6SrZr(BO3)6", "space_group": "R-3", "property": "point defect", "of": {"defect": "Ni on Zr's site"}, "method": {"name": "r²SCAN supercell at one k-point, searched from several starting structures in PBEsol, relaxed in VASP, given its energies by single points in our DFT code, corrected for its size, and set against HSE06's band edges", "program": "VASP 6.6.1 for the supercells' structures, with our DFT code for their energies, our DFT code for the band edges and the permittivity, and pydefect 0.10.1 for the correction", "known_error": "Twenty-nine levels of Ti to Cu, nearly all in tetrahedral semiconductors, were 0.2 eV from measured ones on average, but both in gaps of over 3.5 eV were 0.8 too high; formation energies were 0.5 eV off for Schottky and Frenkel pairs, nearly all in halides, and a like calculation of neutral oxygen vacancies was 0.8 eV off. All those tests but the oxygen vacancies' had VASP's energies for the supercells, and not our DFT code's. The cells weren't relaxed again in our DFT code, which would usually change the energies only slightly. A capture's relaxation and emission peak are more sensitive to that."}, "notes": ["Charges from 0 to −4 were calculated, in a supercell of 64 atoms whose images lie 9.9 Å apart. There, at one mean-value k-point, away from Γ, VASP relaxed 26 defect structures with PBEsol, and then, with r²SCAN, the best at each charge that the defect held. A relaxation stops, often at its first step in the second functional, once it is predicted to gain under 4 meV more in the first or 8 meV in the second, and that gain is counted. One that runs out of steps may have up to 50 meV left. The size correction (after Kumagai and Oba) uses a static permittivity of 11.6 to 12.1 by axis.", "The remaining notes are on the crystal's structure and ground state.", "The gap in r²SCAN is typically 20 to 30% too narrow, by our tests."], "caution": "Some of these results are doubtful; see the notes after them.", "values": {"host_band_gap_eV": 5.88, "stable_charges": [0, -1, -2, -3, -4], "further_charges_may_be_stable": true, "transition_levels": [{"charges": "0/-1", "above_valence_band_eV": 1.71, "below_conduction_band_eV": 4.17}, {"charges": "-1/-2", "above_valence_band_eV": 2.06, "below_conduction_band_eV": 3.81}, {"charges": "-2/-3", "above_valence_band_eV": 5.29, "below_conduction_band_eV": 0.58}, {"charges": "-3/-4", "above_valence_band_eV": 5.45, "below_conduction_band_eV": 0.43}], "formation_energy_with_fermi_level_at_valence_band_top_eV": {"0": 0.8, "-1": 2.51, "-2": 4.57, "-3": 9.87, "-4": null}, "formation_energy_with_fermi_level_in_mid_gap_eV": -1.3, "growth_for_these_energies": {"favours_the_defect": "most", "chemical_potentials_from_elements_at_0_K_eV": {"Ni": -1.24, "Zr": -9.91}, "in_equilibrium_with": ["O₂ gas at 1000 K and 1 bar", "solid NiO from the Materials Project", "solid Ba₃(BO₃)₂ from our own calculations", "solid BaB₂O₄ from the Materials Project", "solid BaSrB₂O₅ (structure by analogy)"]}, "unpaired_electrons": {"0": 0, "-1": 1, "-2": 2, "-3": 1, "-4": 2}, "capture_of_a_carrier": {"charge_before": -1, "captures": "electron", "zero_phonon_line_eV": 3.81, "relaxation_energy_eV": 1.05, "mean_phonon_energy_meV": 78, "huang_rhys_factor": 13.4, "classical_barrier_to_nonradiative_capture_eV": 1.82, "emission_peak_if_radiative_eV": 2.77, "emission_width_at_300_K_eV": 0.71}}, "structure": {"cell": {"a": 12.982, "c": 9.627}, "sites": [["Ba", "18f", 0.0371, 0.4678, 0.3092], ["Sr", "3a", 0, 0, 0], ["Zr", "3b", 0, 0, 0.5], ["B", "18f", 0.0596, 0.1925, 0.2433], ["O", "18f", 0.0092, 0.2575, 0.1995], ["O", "18f", 0.0377, 0.8692, 0.1605], ["O", "18f", 0.0423, 0.1517, 0.3822]], "relaxed_in": "r²SCAN", "starting_structure": "a calculated one from the Materials Cloud three-dimensional crystals database, as copied in the data set Massive Atomic Diversity"}, "ground_state": {"method": "r²SCAN", "program": "our DFT code", "energy_above_hull_meV_per_atom": 0, "magnetic_order": "none"}, "notes_on_the_results": {"notes": ["Aligned by the mean electrostatic potential, HSE06's valence-band top lies 0.82 eV below r²SCAN's, and its conduction-band bottom 0.39 eV above r²SCAN's, whose gap is 4.66 eV with the supercell's settings. Unless it is said below, a deep level stays put while those edges move, so its depth changes by that edge's shift.", "The formation energies and levels are from single points in our DFT code with r²SCAN, at the same k-point, on the structures that VASP relaxed: the perfect cell's and the defect's at charges of 0, −1, −2, −3 and −4. The elements' energies are our DFT code's too, as the chemical potentials are. The structures, the spins, the orbitals that decide which states count and the relaxation that follows a capture are VASP's. So are r²SCAN's own gap and band edges above, and the energy by which the perfect crystal traps a carrier, which therefore compares only roughly with the energies here.", "At a charge of −2, with two unpaired electrons and 85% of the atoms' spin on one Ni, it has 6 O at 2.14 Å, where Zr had 6 O at 2.09 Å. At a charge of −3, with one unpaired electron and 90% of the atoms' spin on one Ni, it has 4 O at 2.11 to 2.14 Å, where Zr had 6 O at 2.09 Å (of which 2 O are now 2.99 Å away), and 2 O atoms have moved 1.0 Å away from the defect's site. At a charge of −1, with one unpaired electron and 71% of the atoms' spin on one Ni, it has 6 O at 1.98 to 2.18 Å, where Zr had 6 O at 2.09 Å. At a charge of 0, it has 6 O at 1.95 Å, where Zr had 6 O at 2.09 Å. At a charge of −4, with two unpaired electrons and 90% of the atoms' spin on one Ni and one Zr, it has 3 O at 1.96 to 2.00 Å, where Zr had 6 O at 2.09 Å (of which 3 O are now 3.07 to 3.27 Å away), and lies 1.0 Å off the site.", "At a charge of −1 the defect can capture an electron from the conduction-band bottom, which frees 3.81 eV. The atoms then move, by 2.9 amu^½ Å in mass-weighted distance, and give 1.05 eV to phonons, so the emission peaks at 2.77 eV. Of that relaxation, 0.39 eV is the correction for the cell's size, mostly for the ions' polarisation beyond it. The motion and its forces are only those within the cell. By the forces that set off that motion, the phonons' mean energy is 78 meV, and so the Huang–Rhys factor is 13. That makes the band 0.67 eV wide at half its height in the cold, and 0.71 eV at 300 K. The two states' parabolas cross 1.8 eV up, which is the classical barrier to capture without light. Any error in HSE06's gap passes into these energies. Stiff modes rule the phonons' mean energy, so the Huang–Rhys factor is a lower bound. This isn't the light of a transition within Ni's own d or f shells, which wasn't calculated. The electron is taken from its band's edge, though by this method it first traps itself in this crystal, by 1.08 eV, which would lower the zero-phonon line by as much. In our tests in GaN, this method's emission peaks were 0.15 to 0.9 eV too low.", "Where Ni has a partly filled d or f shell, its levels are less sure, since r²SCAN misplaces such a shell. No run was made at a positive charge, since the search stops where PBEsol shows no level of the defect's own for more holes, so such a state isn't ruled out.", "O₂ is taken as no richer than at 1000 K and 1 bar, and all else is at 0 K. With the Fermi level near enough to the conduction-band bottom its energy is below zero, so it would form until it had pushed the Fermi level back.", "The size correction reaches 2.6 eV, so the energy at a charge of −3 and −4 is less sure. By this method, the last electron at a charge of −3 and −4 is bound hardly more deeply, if at all, than one that traps itself in the perfect crystal, which gains 1.08 eV with its self-interaction avoided. So it may belong or pass to the host, and those charges may not be stable. The charge −3 is stable by only 0.08 eV, which is within this method's error, so it may not be stable at all. Only the nearest neighbours are listed, so longer bonds may be left out. HSE06 often makes so wide a gap too narrow, by a few tenths of an eV or, in the widest, by over 2 eV, so levels may lie further from one edge or both than is given, and one just inside the true gap may be missed. The edges' error also passes into the formation energies of charged states, and of those with a shallow or localised carrier.", "At one or more charges, the potentials at the distant atoms, on which the correction for the supercell's size is aligned, disagree among themselves. So that correction is unusually uncertain there, and the values that it's likeliest to spoil aren't given."]}, "run_times": {"this_property": ["Our DFT code, r²SCAN single point, 7 runs: from 8 s (32 atoms, 3×3×3 k-mesh) to 2.3 min (64 atoms, 1 k-point, spin-polarised, charged cell) on 4 vCPUs, summing to 8.4 min.", "Our DFT code, HSE06 single point with band energies (32 atoms, 3×3×3 k-mesh, bands at 2 k-points): 2.4 min on 16 vCPUs (AMD EPYC).", "Our DFT code, r²SCAN single point with band energies (32 atoms, 54 k-points, bands at 4 k-points): 21 s on 4 vCPUs (Intel Xeon 6975P-C).", "Our DFT code, r²SCAN DFPT Γ-point phonons, permittivity and Born charges with their ground state (32 atoms, 3×3×3 k-mesh, further k-points of its own for the field's response): 65 s on 16 vCPUs (AMD EPYC).", "pydefect, finite-size charge corrections, 30 runs: 2 to 3 s each on 4 vCPUs (AMD EPYC), summing to 72 s.", "Its runs, timed or not, include those on the perfect crystal, and any on an element, but not those behind its hull of competing phases."]}}